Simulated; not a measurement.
{"material": "amorphous SiO₂/largely crystalline HfO₂ with an oxide layer of 50% Be and 50% Sn", "family": "dipole layers between amorphous silica and largely crystalline hafnia", "design": {"dopant": "Sn", "codopant": "Be", "share": 50}, "added_cations_1e14_per_cm2": {"Be": 3.63, "Sn": 3.63}, "method": "Learned potentials made this structure. NEP89 quenched the two films, and PET-MAD relaxed them, and then, with every mass set to 25 u, melted the middle of the stack at 5000 K, held it at 3200 K for 4.5 ps, cooled it to 1400 K in 9 ps and then to 100 K, and relaxed it. r²SCAN at 500 eV (PAW, Γ point, dipole correction) then relaxed it for up to 12 steps, towards 0.12 eV/Å. Atoms tagged 0 stayed where the potentials put them, and those tagged 2 moved as one body. The undoped stacks' and crystalline oxides' values were calculated beforehand in the DFT code, with the same PAW files. A threshold shift is the vacuum step of a blank, which is the same stack with a layer of HfO₂, less this stack's.", "check_against_measurements": "This method missed its check: for six elements, differences between mean shifts were 0.32 V off, where 0.25 was allowed and predicting no change gives 0.44. That supports a large change's direction, and not its size. The other quantities are unchecked. No measured shift was compared for Be. No measured shift was compared for Sn.", "limits": "There is no silicon channel, gate metal or fixed charge, and the layer was put at the interface by hand. The potentials have no explicit long-range electrostatics. PET-MAD's energies favour large dipoles more than r²SCAN's do, so it probably exaggerates differences between layers. The slab's free faces can set its gap. The melt's height is fixed by an assumed volume for each oxide, which the added thickness mostly repeats.", "note": "This is one small glass. Its step scatters from glass to glass by 0.6 to 1.2 V, depending on the layer, so only the mean of many is a prediction. A state's shares are as the DFT code divides it among the atoms, and another division would give other shares.", "zero_of_the_shifts": "The blank only adds HfO₂ to HfO₂, which should shift nothing, yet its vacuum step lies 0.26 ± 0.05 V from that of the stack with no layer, for an unknown cause. So the zero of these shifts is unsure by about that much, and those from the blank were mostly more negative than the measured ones.", "threshold_shift_of_all_cells_V": {"mean": -0.002, "standard_error": 0.074, "cells": 120, "mean_from_the_stack_with_no_layer": 0.257}, "r2SCAN": {"vacuum_step_hafnia_less_silica_eV": -1.357, "slab_gap_eV": 3.016, "highest_filled_state_shares": {"O": 0.95, "Si": 0.0, "Hf": 0.05, "Be": 0.0, "Sn": 0.0}, "lowest_empty_state_shares": {"O": 0.57, "Si": 0.03, "Hf": 0.05, "Be": 0.01, "Sn": 0.34}, "threshold_shift_V": -0.26, "largest_force_left_eV_per_angstrom": 0.257, "dopants": {"Be": {"effective_coordination_number": 3.43, "oxygen_bond_angstrom": 1.63, "share_of_its_oxygens_on_Si": 0.18, "share_of_its_oxygens_on_Hf": 0.64}, "Sn": {"effective_coordination_number": 4.95, "oxygen_bond_angstrom": 2.049, "share_of_its_oxygens_on_Si": 0.41, "share_of_its_oxygens_on_Hf": 0.59}}, "Si_O_Si_bridges": 44, "oxygens_on_one_Si": 8, "O_O_bonds": 0}, "structure_from_the_learned_potentials": {"cell_angstrom": [10.5, 10.5, 28.0], "elements": "O O O O Si O Si O O O O O Si O O Si Si Si O Si Si O O O Si O Si O O Si O O O Si O O O O O Si Si O O Si O O O O O Si Si O O O O O O Si Si O Si O O O Si Si O O Si O O Si O O Hf Hf O O O O O O O O O Hf Hf O Hf O Hf Hf Hf Hf O O Hf O Hf O O O O O O O O Hf Hf O Hf Hf Hf O O O Hf O O O O O O Hf O Hf O O O O O O Hf Hf O O O Hf O O O O Hf Hf O O Be O Sn Be Sn Be O Sn O Sn O O Be O O O O O", "tags": "10110000110111101011100100001110110111110001000101110100000011100101001011211212112221121211122221221211121222221122222121121111121221211112221211111111111111111111", "positions_angstrom": [[3.988, 7.206, 10.563], [8.443, 6.073, 7.564], [6.133, 4.905, 11.984], [4.389, 9.722, 10.568], [9.724, 2.888, 8.046], [2.887, 0.908, 7.75], [4.263, 3.494, 6.718], [10.034, 6.24, 5.554], [0.635, 9.019, 9.959], [6.139, 0.758, 11.733], [4.219, 4.968, 6.051], [10.138, 6.425, 9.97], [3.774, 1.712, 8.879], [5.302, 5.196, 9.497], [1.131, 5.608, 11.992], [7.697, 0.242, 5.575], [2.124, 1.681, 11.58], [8.454, 5.959, 5.931], [9.473, 4.177, 11.302], [2.269, 4.563, 11.47], [5.08, 4.369, 13.074], [3.634, 6.554, 7.913], [2.22, 6.694, 5.749], [2.781, 1.442, 13.016], [1.938, 1.7, 6.664], [7.77, 4.581, 5.341], [6.352, 8.117, 5.835], [4.83, 7.526, 5.691], [7.762, 5.711, 9.921], [5.698, 0.144, 10.322], [7.169, 3.268, 10.307], [3.028, 2.708, 5.962], [8.912, 8.748, 8.622], [9.095, 5.68, 8.975], [8.655, 2.882, 6.858], [9.293, 2.102, 9.433], [4.609, 8.471, 12.897], [3.584, 4.362, 12.433], [3.145, 1.65, 10.337], [8.693, 2.837, 10.781], [7.491, 9.409, 8.218], [9.236, 10.458, 5.132], [0.541, 7.594, 7.649], [0.875, 9.512, 11.487], [6.641, 9.567, 5.103], [3.904, 3.24, 8.31], [10.012, 4.357, 8.68], [6.87, 9.766, 9.652], [6.643, 8.289, 7.418], [3.905, 6.027, 9.443], [6.559, 4.775, 10.415], [2.282, 8.82, 11.909], [7.672, 0.173, 7.21], [10.334, 9.197, 12.729], [0.144, 10.117, 7.417], [0.609, 8.67, 5.248], [5.844, 3.1, 6.547], [0.024, 8.908, 8.497], [0.727, 7.261, 6.049], [7.322, 1.73, 5.023], [10.095, 5.68, 11.434], [1.487, 3.16, 11.433], [2.727, 5.061, 9.997], [1.306, 0.767, 5.492], [0.179, 10.134, 5.786], [3.816, 8.53, 11.465], [0.671, 2.4, 7.465], [9.146, 6.59, 12.357], [3.73, 6.478, 6.315], [7.495, 7.1, 5.289], [5.267, 1.139, 9.102], [7.357, 3.101, 5.93], [4.786, 3.897, 16.736], [2.448, 9.878, 15.368], [7.415, 7.198, 22.549], [4.547, 3.781, 18.712], [10.427, 3.604, 16.959], [8.563, 1.948, 22.976], [9.251, 5.472, 14.903], [8.889, 3.699, 21.164], [10.194, 1.973, 19.3], [1.243, 8.514, 17.893], [3.312, 5.444, 22.974], [0.915, 3.695, 20.971], [0.876, 8.947, 22.929], [1.709, 8.027, 16.014], [0.748, 3.627, 18.812], [8.564, 8.946, 22.977], [8.545, 2.505, 16.702], [6.163, 3.7, 20.964], [4.392, 5.936, 16.024], [4.936, 2.09, 15.663], [10.344, 7.252, 18.764], [7.415, 3.698, 22.55], [3.318, 8.952, 22.973], [6.122, 8.949, 22.918], [4.754, 8.95, 21.443], [8.231, 6.975, 18.437], [10.006, 8.948, 21.454], [3.317, 1.948, 22.972], [9.77, 9.044, 19.395], [3.634, 3.698, 21.156], [8.39, 10.372, 14.224], [1.818, 0.814, 17.702], [3.873, 7.879, 15.682], [3.639, 7.199, 21.164], [0.818, 3.429, 14.304], [4.754, 1.95, 21.443], [7.418, 0.197, 22.55], [0.873, 1.95, 22.931], [10.006, 1.949, 21.456], [2.168, 3.697, 22.553], [5.682, 0.217, 18.347], [10.296, 9.059, 15.316], [8.887, 7.201, 21.158], [6.118, 5.449, 22.921], [2.168, 7.198, 22.554], [6.165, 7.197, 20.962], [0.917, 7.201, 20.97], [7.737, 4.228, 17.137], [3.638, 0.201, 21.157], [6.676, 1.618, 16.973], [6.082, 6.556, 16.952], [2.172, 0.198, 22.555], [8.022, 7.759, 15.263], [6.266, 7.354, 18.815], [10.256, 6.563, 16.895], [4.939, 1.91, 19.275], [7.001, 9.33, 17.547], [0.87, 5.452, 22.922], [2.647, 3.834, 18.559], [8.56, 5.451, 22.973], [4.751, 5.448, 21.445], [8.182, 6.049, 16.556], [6.122, 1.951, 22.917], [5.073, 8.938, 19.222], [10.358, 5.323, 19.35], [0.629, 4.982, 15.468], [9.336, 0.53, 17.199], [8.89, 0.198, 21.164], [0.916, 0.197, 20.974], [6.165, 0.197, 20.964], [0.329, 0.146, 18.639], [10.002, 5.451, 21.449], [5.04, 5.65, 19.247], [0.994, 6.856, 14.486], [2.744, 0.65, 16.486], [0.942, 0.608, 11.333], [9.651, 7.493, 13.979], [10.133, 2.381, 14.176], [4.21, 9.512, 14.5], [10.159, 10.251, 14.023], [5.003, 5.424, 14.297], [7.214, 1.284, 13.297], [4.368, 0.398, 16.897], [8.369, 9.597, 16.093], [8.672, 1.888, 12.093], [8.578, 2.456, 14.754], [1.857, 1.816, 14.25], [2.385, 5.877, 16.361], [5.632, 2.947, 13.808], [5.645, 0.421, 14.542], [0.395, 1.068, 14.23], [2.986, 1.927, 15.489]]}, "structure_after_r2SCAN": {"cell_angstrom": [10.5, 10.5, 28.0], "elements": "O O O O Si O Si O O O O O Si O O Si Si Si O Si Si O O O Si O Si O O Si O O O Si O O O O O Si Si O O Si O O O O O Si Si O O O O O O Si Si O Si O O O Si Si O O Si O O Si O O Hf Hf O O O O O O O O O Hf Hf O Hf O Hf Hf Hf Hf O O Hf O Hf O O O O O O O O Hf Hf O Hf Hf Hf O O O Hf O O O O O O Hf O Hf O O O O O O Hf Hf O O O Hf O O O O Hf Hf O O Be O Sn Be Sn Be O Sn O Sn O O Be O O O O O", "tags": "10110000110111101011100100001110110111110001000101110100000011100101001011211212112221121211122221221211121222221122222121121111121221211112221211111111111111111111", "positions_angstrom": [[3.908, 7.201, 10.584], [8.443, 6.073, 7.564], [6.222, 5.103, 11.902], [4.296, 9.704, 10.287], [9.724, 2.888, 8.046], [2.887, 0.908, 7.75], [4.263, 3.494, 6.718], [10.034, 6.24, 5.554], [0.648, 9.037, 9.943], [5.935, 0.783, 11.635], [4.219, 4.968, 6.051], [10.238, 6.426, 9.926], [3.806, 1.712, 8.838], [5.325, 5.288, 9.444], [1.165, 5.62, 11.998], [7.697, 0.242, 5.575], [2.25, 1.653, 11.569], [8.454, 5.959, 5.931], [9.497, 4.233, 11.313], [2.334, 4.601, 11.512], [5.188, 4.616, 13.018], [3.634, 6.554, 7.913], [2.22, 6.694, 5.749], [2.917, 1.217, 12.996], [1.938, 1.7, 6.664], [7.77, 4.581, 5.341], [6.352, 8.117, 5.835], [4.83, 7.526, 5.691], [7.827, 5.846, 9.907], [5.638, 0.131, 10.204], [7.18, 3.405, 10.199], [3.028, 2.708, 5.962], [8.914, 8.749, 8.632], [9.149, 5.719, 8.954], [8.655, 2.882, 6.858], [9.291, 2.128, 9.442], [4.629, 8.811, 12.713], [3.674, 4.507, 12.443], [3.276, 1.714, 10.342], [8.667, 2.932, 10.739], [7.491, 9.409, 8.218], [9.236, 10.458, 5.132], [0.541, 7.594, 7.649], [0.855, 9.613, 11.429], [6.641, 9.567, 5.103], [3.904, 3.24, 8.31], [10.012, 4.357, 8.68], [6.868, 9.755, 9.657], [6.643, 8.289, 7.418], [3.888, 6.039, 9.437], [6.605, 4.917, 10.341], [2.259, 8.923, 11.887], [7.672, 0.173, 7.21], [10.258, 9.445, 12.635], [0.144, 10.117, 7.417], [0.609, 8.67, 5.248], [5.844, 3.1, 6.547], [0.024, 8.908, 8.497], [0.727, 7.261, 6.049], [7.322, 1.73, 5.023], [10.137, 5.748, 11.418], [1.651, 3.145, 11.634], [2.752, 5.022, 10.003], [1.306, 0.767, 5.492], [0.179, 10.134, 5.786], [3.777, 8.61, 11.343], [0.671, 2.4, 7.465], [9.239, 6.767, 12.263], [3.73, 6.478, 6.315], [7.495, 7.1, 5.289], [5.301, 1.129, 8.964], [7.357, 3.101, 5.93], [4.779, 4.334, 16.57], [2.408, 10.311, 15.373], [7.417, 7.728, 22.373], [4.573, 4.31, 18.541], [10.44, 4.102, 16.853], [8.565, 2.478, 22.801], [9.274, 5.826, 14.802], [8.891, 4.229, 20.988], [10.157, 2.485, 19.122], [1.258, 8.978, 17.755], [3.315, 5.974, 22.799], [0.917, 4.225, 20.796], [0.878, 9.477, 22.754], [1.683, 8.424, 15.875], [0.78, 4.126, 18.677], [8.566, 9.476, 22.802], [8.609, 2.932, 16.662], [6.166, 4.23, 20.789], [4.4, 6.445, 15.786], [4.974, 2.465, 15.644], [10.331, 7.744, 18.595], [7.417, 4.228, 22.375], [3.321, 9.482, 22.798], [6.125, 9.479, 22.743], [4.757, 9.48, 21.268], [8.226, 7.443, 18.263], [10.009, 9.478, 21.279], [3.32, 2.478, 22.797], [9.76, 9.544, 19.228], [3.636, 4.228, 20.98], [8.325, 10.752, 14.141], [1.795, 1.374, 17.567], [3.768, 8.287, 15.271], [3.641, 7.729, 20.988], [0.961, 3.706, 14.312], [4.756, 2.48, 21.268], [7.42, 0.727, 22.375], [0.876, 2.48, 22.756], [10.008, 2.479, 21.28], [2.17, 4.227, 22.378], [5.72, 0.72, 18.294], [10.251, 9.432, 15.178], [8.889, 7.731, 20.983], [6.12, 5.979, 22.745], [2.17, 7.728, 22.379], [6.167, 7.727, 20.787], [0.919, 7.731, 20.794], [7.716, 4.65, 17.045], [3.64, 0.731, 20.981], [6.714, 2.015, 16.859], [6.061, 7.027, 16.772], [2.175, 0.728, 22.38], [7.994, 8.13, 15.106], [6.262, 7.871, 18.623], [10.277, 7.014, 16.737], [4.982, 2.456, 19.137], [6.985, 9.747, 17.448], [0.872, 5.982, 22.747], [2.669, 4.34, 18.409], [8.563, 5.981, 22.798], [4.754, 5.978, 21.27], [8.175, 6.445, 16.437], [6.124, 2.481, 22.742], [5.055, 9.441, 19.084], [10.376, 5.827, 19.189], [0.676, 5.362, 15.342], [9.339, 0.916, 17.065], [8.893, 0.728, 20.989], [0.919, 0.727, 20.799], [6.168, 0.727, 20.788], [0.339, 0.639, 18.499], [10.004, 5.981, 21.274], [5.032, 6.183, 19.084], [0.991, 7.239, 14.321], [2.771, 1.078, 16.417], [1.02, 0.692, 11.209], [9.618, 7.78, 13.869], [10.2, 2.724, 14.184], [3.888, 10.081, 14.032], [10.104, 10.582, 13.906], [5.129, 5.73, 14.17], [6.997, 1.439, 13.16], [4.344, 0.93, 16.927], [8.352, 9.967, 15.989], [8.496, 1.972, 12.019], [8.759, 2.879, 14.773], [1.836, 2.142, 14.243], [2.401, 6.29, 16.216], [5.738, 3.192, 13.722], [5.522, 0.719, 14.462], [0.42, 1.379, 14.037], [3.032, 2.296, 15.317]]}, "run_times": ["melt and quench of 2 cells with the learned potential PET-MAD, 64 runs (164 atoms): 2,167 to 7,486 s each on 4 vCPUs (AMD EPYC, Intel Xeon).", "r²SCAN relaxation, 128 runs (164 atoms): 135 to 988 s each on 16 vCPUs (AMD EPYC, Intel Xeon).", "HSE06 single point, 4 runs (164 atoms): 730 to 1,393 s each on 16 vCPUs (AMD EPYC, Intel Xeon)."]}